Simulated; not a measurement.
{"formula": "Ni3CdN", "space_group": "Pm-3m", "property": "relaxed structure and formation energy", "method": {"name": "r²SCAN", "program": "dft", "known_error": "On compounds other than oxides and halides in our tests, it missed measured formation enthalpies by 0.06 eV per atom and volumes by 1.6% on average. Its competing phases and elements may have used one too. Put on one zero, their energies agreed within 0.13 meV per atom in nine of ten, but about one magnetic run in fifty ended in another state."}, "notes": ["A learned potential took the relaxation's first steps, and DFT finished it. No distortion of lower symmetry was looked for, except any that an order of spins or orbitals brings, so the crystal may be unstable against one.", "The hull is built from a list of measured and predicted phases of these elements, in the same method. Most of those were relaxed by a learned potential and then loosely by DFT, which in a few left the potential's cell as it was.", "In our tests the cohesive energies of 22 transition metals missed by 0.4 eV per atom on average, and a compound carries its elements' errors in proportion.", "The states at the Fermi level are averaged over about 0.1 eV.", "Our list of phases has no other structure of this formula, so none was compared."], "structure": {"cell": {"a": 3.817}, "sites": [["Ni", "3c", 0, 0.5, 0.5], ["Cd", "1a", 0, 0, 0], ["N", "1b", 0.5, 0.5, 0.5]], "relaxed_in": "r²SCAN", "before_relaxation": {"source": "a measured one from the Crystallography Open Database", "space_group": "Pm-3m", "cell": {"a": 3.848}, "sites": [["Ni", "3c", 0, 0.5, 0.5], ["Cd", "1a", 0, 0, 0], ["N", "1b", 0.5, 0.5, 0.5]]}}, "values": {"formation_energy_eV_per_atom": -0.1, "energy_above_hull_meV_per_atom": 0, "cohesive_energy_eV_per_atom": 4.06, "band_gap_eV": 0.0, "states_at_fermi_level_per_eV_per_atom": 0.5, "unenhanced_sommerfeld_coefficient_mJ_per_K2_per_mol_of_atoms": 1.18, "density_g_per_cm3": 9.04, "volume_Å3_per_atom": 11.12, "magnetic_order": "none", "dimensions_of_bonding": 3, "is_polar": false, "nearest_neighbours_Å": {"Ni–N": 1.91, "Ni–Cd": 2.7}, "neighbours": {"Ni": "2 N at 1.91 Å (180° apart), 8 Ni at 2.70 Å and 4 Cd at 2.70 Å", "Cd": "12 Ni at 2.70 Å [cuboctahedron]", "N": "6 Ni at 1.91 Å [NNi₆ octahedron]"}, "shortest_distances_of_other_pairs_Å": {"Cd–Cd": 3.82}, "lowest_mixture_of_other_formulas": [{"formula": "Ni", "share_of_atoms": 0.533}, {"formula": "NiCd3", "space_group": "P4_2/mnm", "share_of_atoms": 0.267, "formation_energy_eV_per_atom": -0.032, "structure_is_from": "Alexandria"}, {"formula": "N2", "space_group": "Pa-3", "share_of_atoms": 0.2, "formation_energy_eV_per_atom": -0.016, "structure_is_from": "the Materials Project"}], "energy_above_that_mixture_meV_per_atom": -88}, "measured": ["Measured at an unlisted temperature: a = 3.848 Å (He et al., Journal of Solid State Chemistry, 2011; COD 1563188). The relaxed volume is 2.4% smaller.", "Measured: volume 11.40 Å³/atom (diffraction)."], "notes_on_the_results": {"notes": ["The formation energy is relative to ferromagnetic fcc Ni, hcp Cd and N₂ molecules.", "The relaxed crystal is itself among the listed phases, one from the Materials Project, and the Materials Project or the COD lists a sample in its space group.", "No lower state came from starting with parallel or opposed spins."]}, "run_times": {"relaxation_and_ground_state": ["r²SCAN single point, 13 runs: from 4 s (5 atoms, 686 k-points, light settings) to 28 s (10 atoms, 432 k-points, spin-polarised, light settings) on 4 vCPUs, summing to 2.1 min.", "r²SCAN relaxation (5 atoms, 686 k-points, 4 steps): 6 s on 4 vCPUs (Intel Xeon).", "r²SCAN single point with band energies (5 atoms, 864 k-points, bands at 140 k-points): 8 s on 4 vCPUs (Intel Xeon).", "Together these used 9.2 vCPU-minutes."]}}